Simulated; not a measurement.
{"property": "adsorption energy", "adsorbate": "PhSH", "adsorbate_name": "benzenethiol", "adsorbate_formula": "C6H6S", "surface": "TiN(111), with a full layer of O in the places of the next N", "series": ["Adsorption of H2S and the thiols, RSH, on TiN(111), with a full layer of O in the places of the next N, changing the group R", "Adsorption of substituted benzenes on TiN(111), with a full layer of O in the places of the next N, changing the substituent", "Adsorption of PhSH on TiN(111), changing how the surface is ended"], "definition": "The energy of the slab with one adsorbate, less those of the relaxed clean slab and the free adsorbate, so that a negative one means binding. It has no zero-point, thermal or spin–orbit term.", "method": "Plane-wave PAW DFT, with a dipole correction and Gaussian smearing of 0.2 eV, extrapolated to none. r²SCAN+rVV10 relaxed the slabs at a cutoff of 570 eV with a shifted 2×2 mesh, and their energies are single points with a shifted 3×3 mesh. rev-vdW-DF2 and vdW-DF2 each relaxed the lowest structure and its references again, with no search of its own (so a looser form may be lower in it) and with the slab scaled to its own lattice, at 510 eV (570 for vdW-DF2). The free adsorbate is in a box, at Γ with 0.01 eV of smearing, relaxed from a conformer that the learned potential OrbMol chose. The DFT code's cutoffs are the middle of a smooth edge, and its single points have its search for lower electronic states. The slab's runs have no spin.", "slab": "The slab was cut from the bulk crystal, with 7 atomic layers, of which 4 are Ti. The lowest 3 are held at the bulk's places. A held layer of O covers its back. Its cell has 48 Ti, 36 N and 24 O, and one adsorbate on one side, which is 1.08 per nm².", "search": "The learned potential PET-MAD with D3 and another learned potential proposed poses from 240 starts and 58 further moves. DFT took a few steps in 10 trials, and went on to relax 3. The search was for the whole molecule, and didn't look for its reactions, whose products may lie much lower. Starts were put in contact, so a barrier may lie between the gas and a structure here.", "known_errors": "This sort of face wasn't checked against measurements. On others r²SCAN+rVV10 mostly bound small adsorbates too strongly, with mean errors of 23% for atoms, radicals and CO on bare metals, 31% for other molecules there and 41% on bare conducting compounds. Against the RPA on its own structures, on Cu, Ru, Mo and TiN, r²SCAN+rVV10 bound molecules more strongly by 0.42 eV on average (44%, in 38 cases), and atoms and radicals by 0.45 eV (12%, in 17). rev-vdW-DF2 did so by 21% and 13%. In 70 random cases, two searches that were at least as thorough as this one differed by over 0.05 eV in five (by up to 1.2 eV, or about 50%), and in a sixth only one of them found a minimum with the molecule whole. So a lower structure is missed in a few per cent or more. In 25 cases, 1.3 to 2 times the area moved the energy by 0.02 eV on average (1%), and 0.19 at most. On ten metallic faces two more held layers moved CO's and O's energies by 0.06 eV on average (2%), and by 0.13 at most.", "notes": ["The full, ordered layer is an idealised ending."], "doubts": ["Some of these results are doubtful; see the notes after them."], "adsorption_energy_eV": {"r²SCAN+rVV10": -0.68, "rev-vdW-DF2": -0.59, "vdW-DF2": -1.0}, "agreement": "The 3 functionals agree on the sign. They span 0.41 eV, or 60% of r²SCAN+rVV10's value.", "log10_of_the_desorption_rate_per_s": {"about": "Only an estimate, which takes the binding energy for the barrier. Its prefactor of 1e16 per second is assumed, and could be off by two or three powers of ten. Each 0.1 eV of error in the energy is about another, and r²SCAN+rVV10 mostly binds too strongly, so the true rate is probably higher, and may lie outside the range. A reaction may come first.", "150 °C": {"r²SCAN+rVV10": 8, "range_over_the_functionals": [4, 9]}, "300 °C": {"r²SCAN+rVV10": 10, "range_over_the_functionals": [7, 11]}}, "in_r²SCAN+rVV10": {"geometry": {"about": "A bond here is a distance within 0.4 Å of the sum of two covalent radii, or 0.3 Å with H.", "binding": "No atom of it is within bonding distance of the surface, and it has no ordinary hydrogen bond.", "pair_that_comes_nearest_to_a_bond_ang": {"adsorbate S to surface Ti": 3.72}, "height_of_its_lowest_C_over_the_outermost_O_ang": 2.82, "largest_move_in_the_slab_but_for_H_ang": {"Ti": 0.06}, "shortest_distance_to_its_periodic_images_ang": 4.65}, "parts_of_the_energy_eV": {"straining_the_slab": 0.02, "straining_the_adsorbate": 0.0, "between_its_periodic_images_without_the_slab": 0.0, "joining_the_two_in_those_shapes": -0.7}, "rVV10's_term_within_the_whole_eV": -0.49, "bader_charges_e": {"net_on_the_adsorbate's_atoms": 0.1}, "dipole_of_the_free_adsorbate_debye": 1.03, "work_function_clean_and_covered_eV": [5.64, 5.38], "d_band_centre_of_the_clean_site_from_the_fermi_level_eV": {"Ti": 0.69}, "other_relaxed_structures": [{"binding": "1 of its C is bonded to 1 Ti of the surface; its S is bonded to 1 Ti of the surface. Within the slab 3 Ti–N bonds opened.", "closest_bonds": ["adsorbate C (which had bonds to 2 C and 1 S) to surface Ti (which had 3 N and 3 O among its neighbours), 2.39 Å", "adsorbate S (which had bonds to 1 C and 1 H) to surface Ti (which had 3 N and 3 O among its neighbours), 2.68 Å"], "energy_from_the_same_zero_eV": -0.47}], "structure": {"about": "In Å, from the slab's nearest atom, with z along the outward normal.", "cell_ang": [[10.347, 0.0, 0.0], [-5.174, 8.961, 0.0], [0.0, 0.0, 30.0]], "adsorbate": ["S 0.77 1.49 2.85", "C -0.99 1.40 2.85", "C -1.70 2.60 2.88", "C -3.08 2.59 2.90", "C -3.78 1.39 2.87", "C -3.08 0.19 2.83", "C -1.69 0.19 2.82", "H 0.99 0.17 2.68", "H -1.16 3.55 2.89", "H -3.62 3.53 2.91", "H -4.86 1.39 2.87", "H -3.61 -0.75 2.80", "H -1.15 -0.75 2.78"], "nearest_atoms_of_the_slab": ["O 0.00 0.00 0.00", "O -2.59 -1.49 0.00", "O -2.59 1.50 -0.03", "O -0.01 3.01 0.00", "O -5.17 0.01 0.00", "O -2.59 4.49 0.01", "O -5.17 3.00 0.01", "O 2.60 1.50 0.00", "O 2.58 -1.48 0.01", "Ti 0.87 1.52 -0.86", "O 0.00 -2.98 0.01", "Ti -1.72 0.02 -0.93", "Ti -4.31 1.51 -0.90", "Ti -1.73 3.01 -0.93", "Ti -4.31 -1.47 -0.94", "O -5.18 -2.98 0.01"]}}, "as_the_other_functionals_relaxed_it": {"rev-vdW-DF2": {"lattice_longer_by_percent": 0.1, "distance_from_its_S_to_Ti_ang": 3.79}, "vdW-DF2": {"lattice_longer_by_percent": 2.5, "binding": "Its S is bonded to 1 Ti of the surface. Within the slab 3 Ti–N bonds opened.", "bond_from_its_S_to_Ti_ang": 2.58}}, "orbital_levels_from_the_vacuum_eV": {"about": "An empty level within 1.2 eV of the vacuum is left out.", "r²SCAN+rVV10": {"free_adsorbate": {"highest_filled": -5.56}}}, "notes_on_the_results": {"doubts": ["In vdW-DF2 the adsorbate moved the slab otherwise than in r²SCAN+rVV10, by up to 1.5 Å."]}, "runs_below": "They are those on the slab with its adsorbate, and any that ran out of memory. The references' had like inputs, and are left out with their warnings. The first steps were stopped after six on purpose, which the DFT code can call a failure.", "run_times": ["relaxations with a learned potential, and not DFT (121 atoms): 55 s on one shared H100.", "search for poses with the learned potential PET-MAD-S 1.6.0 and D3 (121 atoms): 1,146 s on 16 vCPUs (Intel Xeon).", "r²SCAN+rVV10 first steps from several poses in the DFT code, 3 runs (121 atoms): 968 to 1,808 s each on 8 vCPUs (Intel Xeon).", "r²SCAN+rVV10 relaxation, 3 runs (121 atoms): 72 to 484 s each on 8 vCPUs (AMD EPYC, Intel Xeon).", "run in the DFT code that needed more memory, 2 runs: 477 to 558 s each on 8 vCPUs (AMD EPYC).", "r²SCAN+rVV10 single point (121 atoms): 413 s on 16 vCPUs (Intel Xeon).", "r²SCAN+rVV10 single point, 2 runs (121 atoms): 401 to 421 s each on 8 vCPUs (AMD EPYC).", "rev-vdW-DF2 relaxation (121 atoms): 464 s on 8 vCPUs (AMD EPYC).", "rev-vdW-DF2 single point (121 atoms): 121 s on 8 vCPUs (AMD EPYC).", "vdW-DF2 relaxation (121 atoms): 1,260 s on 8 vCPUs (AMD EPYC).", "vdW-DF2 single point (121 atoms): 267 s on 8 vCPUs (Intel Xeon)."]}